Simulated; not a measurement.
{"formula": "Rh2Ga9", "space_group": "Pc", "property": "plasma frequency and Fermi velocity", "method": {"name": "r²SCAN", "program": "The DFT code and BoltzTraP2 26.3.1", "known_error": "In our tests on 28 metals, its plasma frequencies missed the measured ones by 13% in the median and were mostly too high, most of all in the magnets Fe and FeSn, at 1.7 and 2.6 times the measured."}, "notes": ["BoltzTraP2 interpolated the bands from 1216 irreducible k-points. The sums over the Fermi surface are at 300 K, without spin–orbit coupling. The plasma frequency is Drude's, unscreened. All electrons are taken to have one mean free path λ, which isn't calculated. Correlations that make electrons heavier are left out."], "values": {"plasma_frequency_eV": 2.97, "rms_fermi_velocity_1e5_m_per_s": 5.01, "resistivity_times_mean_free_path_1e-16_ohm_m2": 30.8, "lowest_plasma_frequency_eV": 2.47, "highest_plasma_frequency_eV": 3.33, "resistivity_times_mean_free_path_along_best_axis_1e-16_ohm_m2": 25.9, "resistivity_times_mean_free_path_along_worst_axis_1e-16_ohm_m2": 40.1}, "structure": {"cell": {"a": 6.428, "b": 6.39, "c": 8.739, "beta": 93.5}, "sites": [["Rh", "2a", 0, 0.114, 0], ["Rh", "2a", 0.4837, 0.3795, 0.3381], ["Ga", "2a", 0.1477, 0.4384, 0.1545], ["Ga", "2a", 0.1454, 0.2499, 0.4391], ["Ga", "2a", 0.3431, 0.2515, 0.8887], ["Ga", "2a", 0.3626, 0.0611, 0.1712], ["Ga", "2a", 0.5502, 0.3772, 0.6236], ["Ga", "2a", 0.6323, 0.03, 0.4658], ["Ga", "2a", 0.8046, 0.2221, 0.2296], ["Ga", "2a", 0.8216, 0.4321, 0.8977], ["Ga", "2a", 0.9774, 0.1664, 0.7049]], "relaxed_in": "r²SCAN", "starting_structure": "a measured one from the Crystallography Open Database"}, "ground_state": {"method": "r²SCAN", "program": "dft", "energy_above_hull_meV_per_atom": 5, "magnetic_order": "none"}, "notes_on_the_results": {"notes": ["The plasma frequency is 3.33 eV at 11° from the normal to the bc plane, 3.04 at 11° from c and 2.47 along b, with a root mean square of 2.97. On their own k-mesh, these sums have 0.22 states per eV and atom at the Fermi level.", "The resistivity times λ is 25.9 × 10⁻¹⁶ Ω m² at 15° from the normal to the bc plane, 29.5 at 15° from c and 40.1 along b, with a harmonic mean of 30.8."]}, "run_times": {"this_property": ["r²SCAN single point with band energies, 8 runs (22 atoms, 120 k-points): from 37 s (bands at 63 k-points) to 2.9 min (bands at 608 k-points) on 16 vCPUs (AMD EPYC), summing to 15 min.", "BoltzTraP2, band interpolation and Boltzmann transport, 4 runs (22 atoms): from 3 s (7 bands, 63 irreducible k-points) to 10 s (8 bands, 1,216 irreducible k-points) on 4 vCPUs (AMD EPYC), summing to 23 s.", "Together these used 4.1 vCPU-hours."]}}